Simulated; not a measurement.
{"formula": "Na4Fe3AlO8", "space_group": "P1", "property": "relaxed structure and formation energy", "method": {"name": "r²SCAN+U (U = 2.5 eV on Fe)", "program": "dft", "known_error": "On oxides and halides with a U in our tests, it missed measured formation enthalpies by 0.03 eV per atom and volumes by 1% on average. Its competing phases and elements may have used any of our builds. Put on one zero, their energies agreed within 0.13 meV per atom in nine of ten, but about one magnetic run in fifty ended in another state."}, "notes": ["A learned potential took the relaxation's first steps, and DFT finished it. No distortion of lower symmetry was looked for, except any that an order of spins or orbitals brings, so the crystal may be unstable against one.", "The hull is built from a list of measured and predicted phases of these elements, in the same method. Most of those were relaxed by a learned potential and then loosely by DFT, which in a few left the potential's cell as it was.", "The energies of the metals with a U, and of O₂, F₂ and Cl₂, each have a shift that is fitted to measured formation enthalpies.", "A label such as Na1 counts that element's sites, in the structure's order.", "The formation energy is relative to bcc Na, Fe's fitted energy, fcc Al and O₂'s fitted energy.", "Our list of phases has no other structure of this formula, so none was compared.", "The relaxed crystal is itself among the listed phases, one from the Materials Project.", "Its gap is called direct or indirect in the zone of the magnetic cell, which is twice as large as the crystal's primitive cell and folds its bands.", "In our tests on oxides, the gap in r²SCAN with a U missed measured ones by 0.5 eV on average, and was about as often too wide as too narrow.", "r²SCAN+U can choose the wrong magnetic order, or give one to a crystal that really has none."], "structure": {"cell": {"a": 5.327, "b": 5.621, "c": 7.094, "alpha": 89.89, "beta": 90.04, "gamma": 90.14}, "sites": [["Na", "1a", 0, 0, 0], ["Na", "1a", 0.0011, 0.4919, 0.7488], ["Na", "1a", 0.4955, 0.1431, 0.2485], ["Na", "1a", 0.4976, 0.6467, 0.5081], ["Fe", "1a", 0.011, 0.0049, 0.5041], ["Fe", "1a", 0.0143, 0.5042, 0.2529], ["Fe", "1a", 0.514, 0.6403, 0.9947], ["Al", "1a", 0.5124, 0.1391, 0.7523], ["O", "1a", 0.3599, 0.0336, 0.5476], ["O", "1a", 0.3608, 0.5332, 0.2158], ["O", "1a", 0.4335, 0.965, 0.9527], ["O", "1a", 0.4328, 0.4419, 0.7879], ["O", "1a", 0.8398, 0.1179, 0.7167], ["O", "1a", 0.8594, 0.6178, 0.0349], ["O", "1a", 0.9327, 0.683, 0.4671], ["O", "1a", 0.9348, 0.1816, 0.2866]], "relaxed_in": "r²SCAN+U (U = 2.5 eV on Fe)", "before_relaxation": {"source": "a calculated one from the Materials Project", "space_group": "P1", "cell": {"a": 5.439, "b": 5.756, "c": 7.116, "alpha": 89.99, "beta": 89.98, "gamma": 89.91}, "sites": [["Na", "1a", 0, 0, 0], ["Na", "1a", 0.0006, 0.4902, 0.7471], ["Na", "1a", 0.497, 0.1616, 0.2461], ["Na", "1a", 0.4981, 0.6635, 0.5095], ["Fe", "1a", 0.0092, 0.0157, 0.5042], ["Fe", "1a", 0.0096, 0.5153, 0.2521], ["Fe", "1a", 0.5095, 0.6468, 0.9935], ["Al", "1a", 0.5093, 0.1449, 0.7516], ["O", "1a", 0.3533, 0.0461, 0.5463], ["O", "1a", 0.3565, 0.5437, 0.219], ["O", "1a", 0.4292, 0.9655, 0.948], ["O", "1a", 0.4295, 0.4428, 0.7912], ["O", "1a", 0.8331, 0.1237, 0.7166], ["O", "1a", 0.8565, 0.6265, 0.03], ["O", "1a", 0.9274, 0.6951, 0.4686], ["O", "1a", 0.9289, 0.1943, 0.2855]]}}, "values": {"formation_energy_eV_per_atom": -2.056, "energy_above_hull_meV_per_atom": 14, "band_gap_eV": 3.62, "gap_is_direct": true, "least_direct_gap_eV": 3.62, "density_g_per_cm3": 3.24, "volume_Å3_per_atom": 13.27, "magnetic_order": "antiferromagnetic", "kind_of_order_is_decided_in_this_method": true, "net_moment_μB_per_formula_unit": 0.0, "dimensions_of_bonding": 3, "is_polar": true, "nearest_neighbours_Å": {"Al–O": 1.77, "Fe–O": 1.86, "Na–O": 2.28}, "neighbours": {"Na1, Na3 and Na4": "5 O (4 at 2.28 to 2.36 and 1 at 3.01 to 3.04 Å) [more O from 3.51 Å]", "Na2": "4 O (2 at 2.28, 1 at 2.30 and 1 at 2.33 Å) [NaO₄ tetrahedron, angles 105 to 125°; 1 more O at 3.05 Å]", "Fe1, Fe2 and Fe3": "4 O at 1.86 to 1.90 Å [FeO₄ tetrahedron, angles 106 to 113°]", "Al": "4 O at 1.77 Å [AlO₄ tetrahedron]", "O1, O4 and O5": "1 Al at 1.77 Å, 1 Fe at 1.88 to 1.89 Å (Al–O–Fe 128°) and 2 Na at 2.28 to 2.33 Å", "O2 and O6": "2 Fe at 1.86 to 1.87 Å (125 to 126° apart) and 2 Na at 2.28 to 2.32 Å", "O3": "1 Al at 1.77 Å, 1 Fe at 1.90 Å (Al–O–Fe 127°) and 3 Na (1 at 2.34, 1 at 2.35 and 1 at 3.04 Å)", "O7 and O8": "2 Fe at 1.87 to 1.88 Å (124 to 126° apart) and 3 Na (2 at 2.30 to 2.36 and 1 at 3.01 to 3.03 Å)"}, "shortest_distances_of_other_pairs_Å": {"Na–Al": 3.23, "Na–Fe": 3.24, "Na–Na": 3.26, "Fe–Al": 3.28, "Fe–Fe": 3.32}, "lowest_mixture_of_other_formulas": [{"formula": "NaFeO2", "space_group": "R-3m", "share_of_atoms": 0.75, "formation_energy_eV_per_atom": -1.797, "structure_is_from": "the Materials Project"}, {"formula": "NaAlO2", "space_group": "Pna2_1", "share_of_atoms": 0.25, "formation_energy_eV_per_atom": -2.888, "structure_is_from": "the Materials Project"}], "energy_above_that_mixture_meV_per_atom": 14}, "notes_on_the_results": {"notes": ["Through its 4 to 5 O, each Na shares edges with 1 to 2 Na, 0 to 2 Fe and 0 to 1 Al, and corners with 3 to 5 Na (Na–O–Na 90 to 165°), 4 to 6 Fe and 1 to 2 Al. Through its 4 O, Fe1 shares edges with 2 Na, and corners with 6 Na, 2 Fe (Fe–O–Fe 124 to 126°) and 2 Al. Through its 4 O, Fe2 shares edges with 2 Na, and corners with 6 Na and 4 Fe (Fe–O–Fe 124 to 126°). Through its 4 O, Fe3 shares an edge with 1 Na, and corners with 7 Na, 2 Fe (Fe–O–Fe 125 to 126°) and 2 Al. Through its 4 O, Al shares an edge with 1 Na, and corners with 7 Na and 4 Fe.", "Occupations of the d shells' natural orbitals, out of 1 for each spin, with U = 2.5 eV on Fe: Fe1, majority 1.00 × 2, 0.99 × 3 and minority 0.22, 0.21 × 2, 0.13, 0.11; Fe2, majority 0.99 × 5 and minority 0.23, 0.22 × 2, 0.14, 0.13; Fe3, majority 1.00 × 2, 0.99 × 3 and minority 0.23, 0.21, 0.20, 0.13, 0.12."]}, "run_times": {"relaxation_and_ground_state": ["The learned potential PET-OMat, first guess at the structure, which DFT may not use (16 atoms): 8 s on 4 vCPUs (AMD EPYC).", "r²SCAN+U single point, 23 runs: from 14 s (32 atoms, 18 k-points, spin-polarised, light settings) to 2.9 min (32 atoms, 96 k-points, spin-polarised) on 4 vCPUs, summing to 14 min.", "r²SCAN+U single point, 20 runs (spin-polarised): from 6 s (32 atoms, 16 k-points, light settings) to 32 s (16 atoms, 192 k-points) on 16 vCPUs, summing to 3.8 min.", "r²SCAN+U relaxation (16 atoms, 48 k-points, spin-polarised, 5 steps): 59 s on 4 vCPUs (Intel Xeon Platinum 8488C).", "r²SCAN+U relaxation (32 atoms, 24 k-points, spin-polarised, 5 steps): 5 s on one H100 GPU.", "r²SCAN+U relaxation (16 atoms, 48 k-points, spin-polarised, 5 steps): 16 s on 16 vCPUs (AMD EPYC).", "r²SCAN+U single point with band energies (32 atoms, 96 k-points, bands at 68 k-points, spin-polarised): 1.8 min on 16 vCPUs (AMD EPYC).", "r²SCAN+U single point with band energies (32 atoms, 96 k-points, bands at 14 k-points, spin-polarised): 3.8 min on 4 vCPUs (AMD EPYC 9R45).", "Together these used 2.8 vCPU-hours and 5 s of an H100."]}}